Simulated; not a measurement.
{"formula": "Ba2PtIrO6", "space_group": "C2/m", "property": "Mössbauer parameters", "of": {"nucleus": "193Ir"}, "method": {"name": "r²SCAN", "program": "our DFT code", "known_error": "In our tests its isomer shifts missed 7 measured ones by 0.12 mm/s on average, of a range of 2.5, but none was in an alloy."}, "notes": ["The parameters are for atoms at rest. They are calculated with harder PAW data than usual. Velocities are for the γ ray of 73 keV. The splitting has the sign of eQVzz, for the ground level's tabulated quadrupole moment Q of +751 mb (Stone, IAEA, INDC(NDS)-0833, 2021).", "The hyperfine field rests on the calculated magnetic order, leaves out its orbital and dipolar parts, which can be as large, and isn't given as a value. It has hardly been tested at this nucleus, and may be several times off.", "The isomer shift is against Ir metal, from the density at the nucleus by a straight line that is fitted to the measured shifts of 7 sites. So few sites make the known error itself unsure, and five of them are complex ions, which we calculated in salts of our own choice. We have compared this nucleus's splitting with measurement in only one oxide, where they agreed.", "Spin–orbit coupling is left out, which can move the gradients at and beside Pt and Ir. In our tests it moved some heavy elements' by next to nothing, and Bi's in Bi₂Se₃ by over half.", "The gradients are those of the magnetic state, whose order, uneven filling of the orbitals or slight distortion can give a site a gradient or an asymmetry that the structure's symmetry forbids.", "In our repeats, our DFT code's and VASP's largest splittings of this nucleus differed by over a quarter in 8 of 34 crystals.", "The gradient at Ir depends on how its open d shell is filled, which spin–orbit coupling, left out here, can change. In our tests on four salts of Fe with nearly degenerate d orbitals, the splittings were mostly 1.6 to 3 times too large.", "The remaining notes are on the crystal's structure and ground state.", "Without a U, r²SCAN can turn an insulating oxide or halide with moments into a metal.", "The magnetic orders were compared without spin–orbit coupling, which is strong on Ir, and can change which is lowest.", "r²SCAN can give a metal moments that are too large, or that the real one lacks, and can choose the wrong order."], "caution": "The crystal's structure or ground state is in some doubt; see the notes after the results.", "values": {"sites": {"Ir": {"isomer_shift_mm_per_s": 0.21, "contact_hyperfine_field_T": null}}}, "structure": {"cell": {"a": 11.149, "b": 5.463, "c": 5.124, "beta": 108.11}, "sites": [["Ba", "4i", 0.2276, 0, 0.7156], ["Pt", "2a", 0, 0, 0], ["Ir", "2d", 0, 0.5, 0.5], ["O", "4i", 0.3319, 0, 0.2537], ["O", "8j", 0.063, 0.2486, 0.2957]], "relaxed_in": "r²SCAN", "starting_structure": "a calculated one from the Alexandria database"}, "ground_state": {"method": "r²SCAN", "program": "our DFT code", "energy_above_hull_meV_per_atom": 53, "magnetic_order": "ferromagnetic"}, "notes_on_the_results": {"notes": ["At Ir the calculation gives a contact hyperfine field of −83.0 T, counted as positive along the crystal's net spin moment.", "By Löwdin's projections, Ir's d orbitals hold 6.67 electrons, and dxy + dx²−y² − (dxz + dyz)/2 − dz² is +0.12, with z along the axis of Vzz. These counts move charge from anions to cations, so they compare only between sites with like neighbours, and to about 0.03 electron. A positive imbalance makes Vzz more positive, but uneven p orbitals, which aren't counted, often outweigh it.", "The remaining notes are on the crystal's structure and ground state.", "The crystal's relaxation began in space group I4/m with 10 atoms in the primitive cell, and didn't keep that symmetry.", "Spin–orbit coupling takes the ground state's density of states at the Fermi level from 0.09 to 0.18 per eV per atom."]}, "run_times": {"this_property": ["Our DFT code, r²SCAN single point with electric field gradients (20 atoms, 660 k-points, spin-polarised, 800 eV cutoff): 9.3 min on 32 vCPUs (Intel Xeon).", "Our DFT code, r²SCAN single point with electric field gradients (20 atoms, 320 k-points, spin-polarised, 800 eV cutoff): 2.9 min on 16 vCPUs (AMD EPYC).", "Our DFT code, r²SCAN single point (20 atoms, 320 k-points, spin-polarised): 2.7 min on 16 vCPUs (Intel Xeon).", "Together these used 6.5 vCPU-hours."]}}